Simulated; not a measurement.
{"material": "Al₀.₁₈₇₅Ga₀.₈₁₂₅N/Al₀.₀₆₂₅Ga₀.₉₃₇₅N on GaN(0001)", "family": "junctions of wurtzite nitrides and oxides", "design": {"substrate": "GaN", "face": "0001", "first": "Al0.1875Ga0.8125N", "second": "Al0.0625Ga0.9375N"}, "junction": "Al₀.₁₈₇₅Ga₀.₈₁₂₅N/Al₀.₀₆₂₅Ga₀.₉₃₇₅N on GaN(0001)", "substrate": "GaN", "face": "0001", "method": "VASP. Each layer is strained to the substrate's lattice and relaxed in r²SCAN+rVV10. Its band edges are HSE06's, plus the shift that spin–orbit coupling gives the valence edge in r²SCAN. A superlattice of the two, relaxed in r²SCAN, lines them up. An alloy's conduction edge is the centre of its lowest unfolded valley.", "check_against_measurements": {"summary": "Against ten measured wurtzite junctions, all with GaN or ZnO as one side, changes in the barrier for holes were worse than predicting none. That comes from ScAlN on GaN, which missed a second-hand value (Jin et al., 2020, as quoted by Lonergan et al., 2026) by 0.79 eV. Our DFT code gives the same barrier within 0.01, and the cause is unchecked. Scandium was left out of these rules after that was seen. The other nine missed by 0.07 on average, where their measured barriers average only 0.11 and none is over 0.25, so they miss the bar too. Of four barriers for electrons, two came out at about half the measured value, and one at over twice it. Larger barriers are unchecked, and the gaps weren't scored.", "properties": {"barrier for electrons": {"bar": "missed, with only four measured junctions against the six needed, which were 0.18 eV off on barriers that average 0.33", "least_change_taken_as_resolved": "0.35 eV"}, "barrier for holes": {"bar": "missed, with an error in a change of 0.25 eV, or 0.09 without one junction with scandium, where predicting no change has 0.17 and the bar is half of that", "least_change_taken_as_resolved": "0.35 eV"}}, "failed": {"barrier for holes, counting one junction with scandium, which was then left out of the family": "an error in a change of 0.25 eV, against a bar of 0.09 and 0.17 for predicting no change"}}, "limits": "The atoms are at rest and the interfaces abrupt. Each layer is taken as coherent and uniform, whether or not it could be grown so. This method's gaps are mostly too small, by up to about 0.3 eV in cubic III–V compounds, 0.5 in cubic II–VI ones and 0.9 in ZnO, so it can close a narrow gap that is really open. On this polar face the layers' polarisation gives them fields. The barriers are the steps at the interfaces, without those. An alloy's small cell can split its top valence bands without any strain, which lifts its valence edge. The small cell also mixes the valleys, so the conduction edge can lie 0.3 eV above the cell's lowest level, and is then uncertain by about 0.1. The line-up is the mean over two cuts of the alloy's cell, of which the first is shown.", "definition": "A barrier is the step in energy that a carrier meets in passing from the first layer into the second, as the mean of the superlattice's two interfaces. For electrons it is the second layer's conduction edge less the first's, and for holes the first layer's valence edge less the second's.", "barriers_eV": {"HSE06": {"electrons": -0.131, "holes": -0.096}, "HSE06 with spin–orbit coupling": {"electrons": -0.131, "holes": -0.095}}, "alignment_as_calculated": "of type I, with both carriers in the second layer, though its smaller barrier is near enough to zero for the method's error to change the type", "fields_along_0001_in_the_superlattices_layers_MV_per_cm": [0.5, -0.6], "first_layer": {"material": "Al0.1875Ga0.8125N", "cell": "one special quasirandom structure of 32 atoms", "unstrained_a_by_Vegards_law_A": 3.167, "mean_strain_in_plane_percent": 0.47, "strain_along_growth_axis_percent": -0.15, "mean_tensile_stress_in_plane_GPa": 2.3, "mean_bond_lengths_A": {"Al–N": 1.901, "Ga–N": 1.951}, "band_gap_eV": {"HSE06": 3.575, "HSE06 with spin–orbit coupling": 3.572}, "HSE06_valleys_above_conduction_edge_eV": {"Γ": [0.0], "U": [1.95, 1.97, 1.95], "K": [2.77], "M": [2.78, 2.81, 2.78]}, "r2SCAN_splitting_of_top_two_valence_bands_by_strain_and_the_cells_low_symmetry_eV": 0.005, "structure_before_relaxing": {"cell_A": [[6.364, 0.0, 0.0], [-3.182, 5.511, 0.0], [0.0, 0.0, 10.255]], "symbols": ["Al", "N", "Ga", "N", "Ga", "N", "Ga", "N", "Ga", "N", "Ga", "N", "Ga", "N", "Ga", "N", "Al", "N", "Ga", "N", "Ga", "N", "Ga", "N", "Ga", "N", "Al", "N", "Ga", "N", "Ga", "N"], "positions_A": [[0.0, 1.837, 1.282], [0.0, 1.837, 3.205], [1.591, 0.919, 3.846], [1.591, 0.919, 0.641], [0.0, 1.837, 6.409], [0.0, 1.837, 8.332], [1.591, 0.919, 8.973], [1.591, 0.919, 5.768], [-1.591, 4.593, 1.282], [-1.591, 4.593, 3.205], [0.0, 3.674, 3.846], [0.0, 3.674, 0.641], [-1.591, 4.593, 6.409], [-1.591, 4.593, 8.332], [0.0, 3.674, 8.973], [0.0, 3.674, 5.768], [3.182, 1.837, 1.282], [3.182, 1.837, 3.205], [4.773, 0.919, 3.846], [4.773, 0.919, 0.641], [3.182, 1.837, 6.409], [3.182, 1.837, 8.332], [4.773, 0.919, 8.973], [4.773, 0.919, 5.768], [1.591, 4.593, 1.282], [1.591, 4.593, 3.205], [3.182, 3.674, 3.846], [3.182, 3.674, 0.641], [1.591, 4.593, 6.409], [1.591, 4.593, 8.332], [3.182, 3.674, 8.973], [3.182, 3.674, 5.768]]}, "structure_after_relaxing": {"cell_A": [[6.364, 0.0, 0.0], [-3.182, 5.511, 0.0], [0.0, 0.0, 10.269]], "symbols": ["Al", "N", "Ga", "N", "Ga", "N", "Ga", "N", "Ga", "N", "Ga", "N", "Ga", "N", "Ga", "N", "Al", "N", "Ga", "N", "Ga", "N", "Ga", "N", "Ga", "N", "Al", "N", "Ga", "N", "Ga", "N"], "positions_A": [[-0.0, 1.835, 1.272], [-0.0, 1.837, 3.161], [1.592, 0.925, 3.822], [1.594, 0.958, 0.695], [0.0, 1.835, 6.41], [-0.0, 1.834, 8.36], [1.593, 0.921, 8.998], [1.591, 0.921, 5.773], [-1.593, 4.591, 1.283], [-1.626, 4.573, 3.236], [-0.0, 3.668, 3.833], [0.0, 3.636, 0.672], [-1.598, 4.591, 6.399], [-1.593, 4.596, 8.357], [-0.0, 3.674, 8.986], [0.0, 3.672, 5.783], [3.182, 1.838, 1.283], [3.182, 1.879, 3.182], [4.772, 0.925, 3.822], [4.77, 0.958, 0.695], [3.182, 1.842, 6.401], [3.182, 1.837, 8.351], [4.771, 0.921, 8.998], [4.773, 0.921, 5.773], [1.593, 4.591, 1.283], [1.626, 4.573, 3.236], [3.182, 3.668, 3.828], [3.182, 3.633, 0.667], [1.598, 4.591, 6.399], [1.593, 4.596, 8.357], [3.182, 3.672, 8.988], [3.182, 3.671, 5.726]]}}, "second_layer": {"material": "Al0.0625Ga0.9375N", "cell": "one special quasirandom structure of 32 atoms", "unstrained_a_by_Vegards_law_A": 3.177, "mean_strain_in_plane_percent": 0.16, "strain_along_growth_axis_percent": -0.05, "mean_tensile_stress_in_plane_GPa": 0.8, "mean_bond_lengths_A": {"Al–N": 1.897, "Ga–N": 1.948}, "band_gap_eV": {"HSE06": 3.349, "HSE06 with spin–orbit coupling": 3.346}, "HSE06_valleys_above_conduction_edge_eV": {"Γ": [0.0], "U": [2.1, 2.1, 2.1], "K": [2.98], "M": [3.01, 3.01, 3.01]}, "r2SCAN_splitting_of_top_two_valence_bands_by_strain_and_the_cells_low_symmetry_eV": 0.004, "structure_before_relaxing": {"cell_A": [[6.364, 0.0, 0.0], [-3.182, 5.511, 0.0], [0.0, 0.0, 10.326]], "symbols": ["Al", "N", "Ga", "N", "Ga", "N", "Ga", "N", "Ga", "N", "Ga", "N", "Ga", "N", "Ga", "N", "Ga", "N", "Ga", "N", "Ga", "N", "Ga", "N", "Ga", "N", "Ga", "N", "Ga", "N", "Ga", "N"], "positions_A": [[0.0, 1.837, 1.291], [0.0, 1.837, 3.227], [1.591, 0.919, 3.872], [1.591, 0.919, 0.645], [0.0, 1.837, 6.454], [0.0, 1.837, 8.39], [1.591, 0.919, 9.035], [1.591, 0.919, 5.809], [-1.591, 4.593, 1.291], [-1.591, 4.593, 3.227], [0.0, 3.674, 3.872], [0.0, 3.674, 0.645], [-1.591, 4.593, 6.454], [-1.591, 4.593, 8.39], [0.0, 3.674, 9.035], [0.0, 3.674, 5.809], [3.182, 1.837, 1.291], [3.182, 1.837, 3.227], [4.773, 0.919, 3.872], [4.773, 0.919, 0.645], [3.182, 1.837, 6.454], [3.182, 1.837, 8.39], [4.773, 0.919, 9.035], [4.773, 0.919, 5.809], [1.591, 4.593, 1.291], [1.591, 4.593, 3.227], [3.182, 3.674, 3.872], [3.182, 3.674, 0.645], [1.591, 4.593, 6.454], [1.591, 4.593, 8.39], [3.182, 3.674, 9.035], [3.182, 3.674, 5.809]]}, "structure_after_relaxing": {"cell_A": [[6.364, 0.0, 0.0], [-3.182, 5.511, 0.0], [0.0, 0.0, 10.33]], "symbols": ["Al", "N", "Ga", "N", "Ga", "N", "Ga", "N", "Ga", "N", "Ga", "N", "Ga", "N", "Ga", "N", "Ga", "N", "Ga", "N", "Ga", "N", "Ga", "N", "Ga", "N", "Ga", "N", "Ga", "N", "Ga", "N"], "positions_A": [[-0.0, 1.837, 1.282], [-0.0, 1.837, 3.179], [1.585, 0.922, 3.859], [1.556, 0.939, 0.671], [0.0, 1.837, 6.452], [-0.0, 1.837, 8.399], [1.588, 0.92, 9.043], [1.589, 0.92, 5.811], [-1.59, 4.594, 1.284], [-1.591, 4.593, 3.234], [-0.0, 3.667, 3.859], [0.0, 3.634, 0.671], [-1.589, 4.594, 6.45], [-1.588, 4.594, 8.404], [-0.0, 3.671, 9.043], [-0.0, 3.672, 5.811], [3.182, 1.836, 1.284], [3.182, 1.837, 3.234], [4.779, 0.922, 3.859], [4.808, 0.939, 0.671], [3.182, 1.835, 6.45], [3.182, 1.834, 8.404], [4.776, 0.92, 9.043], [4.775, 0.92, 5.811], [1.59, 4.594, 1.284], [1.591, 4.593, 3.234], [3.182, 3.674, 3.868], [3.182, 3.674, 0.65], [1.589, 4.594, 6.45], [1.588, 4.594, 8.404], [3.182, 3.674, 9.033], [3.182, 3.674, 5.82]]}}, "superlattice_before_relaxing": {"cell_A": [[6.364, 0.0, 0.0], [-3.182, 5.511, 0.0], [0.0, 0.0, 30.899]], "symbols": ["Al", "N", "Ga", "N", "Ga", "N", "Ga", "N", "Ga", "N", "Ga", "N", "Ga", "N", "Ga", "N", "Al", "N", "Ga", "N", "Ga", "N", "Ga", "N", "Ga", "N", "Al", "N", "Ga", "N", "Ga", "N", "Al", "N", "Ga", "N", "Ga", "N", "Ga", "N", "Al", "N", "Ga", "N", "Ga", "N", "Al", "N", "Al", "N", "Ga", "N", "Ga", "N", "Ga", "N", "Ga", "N", "Ga", "N", "Ga", "N", "Ga", "N", "Ga", "N", "Ga", "N", "Ga", "N", "Ga", "N", "Ga", "N", "Ga", "N", "Ga", "N", "Ga", "N", "Al", "N", "Ga", "N", "Ga", "N", "Ga", "N", "Ga", "N", "Ga", "N", "Ga", "N", "Ga", "N"], "positions_A": [[-0.0, 1.835, 1.272], [-0.0, 1.837, 3.161], [1.592, 0.925, 3.822], [1.594, 0.958, 0.695], [0.0, 1.835, 6.41], [-0.0, 1.834, 8.36], [1.593, 0.921, 8.998], [1.591, 0.921, 5.773], [-1.593, 4.591, 1.283], [-1.626, 4.573, 3.236], [-0.0, 3.668, 3.833], [0.0, 3.636, 0.672], [-1.598, 4.591, 6.399], [-1.593, 4.596, 8.357], [-0.0, 3.674, 8.986], [-0.0, 3.672, 5.783], [3.182, 1.838, 1.283], [3.182, 1.879, 3.182], [4.772, 0.925, 3.822], [4.77, 0.958, 0.695], [3.182, 1.842, 6.401], [3.182, 1.837, 8.351], [4.771, 0.921, 8.998], [4.773, 0.921, 5.773], [1.593, 4.591, 1.283], [1.626, 4.573, 3.236], [3.182, 3.668, 3.828], [3.182, 3.633, 0.667], [1.598, 4.591, 6.399], [1.593, 4.596, 8.357], [3.182, 3.672, 8.988], [3.182, 3.671, 5.726], [-0.0, 1.835, 11.54], [-0.0, 1.837, 13.43], [1.592, 0.925, 14.09], [1.594, 0.958, 10.963], [-1.593, 4.591, 11.552], [-1.626, 4.573, 13.505], [-0.0, 3.668, 14.102], [0.0, 3.636, 10.941], [3.182, 1.838, 11.552], [3.182, 1.879, 13.45], [4.772, 0.925, 14.09], [4.77, 0.958, 10.963], [1.593, 4.591, 11.552], [1.626, 4.573, 13.505], [3.182, 3.668, 14.097], [3.182, 3.633, 10.936], [-0.0, 1.837, 16.685], [-0.0, 1.837, 18.582], [1.585, 0.922, 19.262], [1.556, 0.939, 16.074], [0.0, 1.837, 21.855], [-0.0, 1.837, 23.802], [1.588, 0.92, 24.447], [1.589, 0.92, 21.214], [-1.59, 4.594, 16.687], [-1.591, 4.593, 18.637], [-0.0, 3.667, 19.262], [-0.0, 3.634, 16.074], [-1.589, 4.594, 21.853], [-1.588, 4.594, 23.807], [-0.0, 3.671, 24.447], [-0.0, 3.672, 21.214], [3.182, 1.836, 16.687], [3.182, 1.837, 18.637], [4.779, 0.922, 19.262], [4.808, 0.939, 16.074], [3.182, 1.835, 21.853], [3.182, 1.834, 23.807], [4.776, 0.92, 24.447], [4.775, 0.92, 21.214], [1.59, 4.594, 16.687], [1.591, 4.593, 18.637], [3.182, 3.674, 19.271], [3.182, 3.674, 16.053], [1.589, 4.594, 21.853], [1.588, 4.594, 23.807], [3.182, 3.674, 24.436], [3.182, 3.674, 21.223], [-0.0, 1.837, 27.015], [-0.0, 1.837, 28.912], [1.585, 0.922, 29.592], [1.556, 0.939, 26.404], [-1.59, 4.594, 27.018], [-1.591, 4.593, 28.968], [-0.0, 3.667, 29.592], [-0.0, 3.634, 26.404], [3.182, 1.836, 27.018], [3.182, 1.837, 28.968], [4.779, 0.922, 29.592], [4.808, 0.939, 26.404], [1.59, 4.594, 27.018], [1.591, 4.593, 28.968], [3.182, 3.674, 29.602], [3.182, 3.674, 26.383]]}, "superlattice_after_relaxing": {"cell_A": [[6.364, 0.0, 0.0], [-3.182, 5.511, 0.0], [0.0, 0.0, 30.899]], "symbols": ["Al", "N", "Ga", "N", "Ga", "N", "Ga", "N", "Ga", "N", "Ga", "N", "Ga", "N", "Ga", "N", "Al", "N", "Ga", "N", "Ga", "N", "Ga", "N", "Ga", "N", "Al", "N", "Ga", "N", "Ga", "N", "Al", "N", "Ga", "N", "Ga", "N", "Ga", "N", "Al", "N", "Ga", "N", "Ga", "N", "Al", "N", "Al", "N", "Ga", "N", "Ga", "N", "Ga", "N", "Ga", "N", "Ga", "N", "Ga", "N", "Ga", "N", "Ga", "N", "Ga", "N", "Ga", "N", "Ga", "N", "Ga", "N", "Ga", "N", "Ga", "N", "Ga", "N", "Al", "N", "Ga", "N", "Ga", "N", "Ga", "N", "Ga", "N", "Ga", "N", "Ga", "N", "Ga", "N"], "positions_A": [[-0.0, 1.835, 1.265], [-0.0, 1.837, 3.154], [1.592, 0.925, 3.814], [1.59, 0.96, 0.679], [-0.0, 1.834, 6.411], [0.0, 1.834, 8.365], [1.594, 0.921, 9.003], [1.591, 0.921, 5.769], [-1.593, 4.592, 1.273], [-1.626, 4.572, 3.228], [-0.0, 3.668, 3.827], [-0.0, 3.632, 0.659], [-1.598, 4.591, 6.397], [-1.594, 4.595, 8.359], [0.0, 3.675, 8.994], [-0.0, 3.671, 5.78], [3.182, 1.838, 1.269], [3.182, 1.878, 3.17], [4.772, 0.925, 3.814], [4.774, 0.96, 0.679], [3.182, 1.842, 6.398], [3.182, 1.838, 8.353], [4.77, 0.921, 9.003], [4.773, 0.921, 5.769], [1.593, 4.592, 1.273], [1.626, 4.572, 3.228], [3.182, 3.667, 3.82], [3.182, 3.633, 0.656], [1.598, 4.591, 6.397], [1.594, 4.595, 8.359], [3.182, 3.672, 8.998], [3.182, 3.671, 5.72], [-0.0, 1.835, 11.545], [-0.0, 1.836, 13.433], [1.588, 0.927, 14.109], [1.594, 0.957, 10.97], [-1.592, 4.592, 11.568], [-1.625, 4.573, 13.523], [-0.0, 3.663, 14.12], [-0.0, 3.637, 10.95], [3.182, 1.836, 11.562], [3.182, 1.876, 13.463], [4.776, 0.927, 14.109], [4.77, 0.957, 10.97], [1.592, 4.592, 11.568], [1.625, 4.573, 13.523], [3.182, 3.666, 14.106], [3.182, 3.633, 10.951], [-0.0, 1.836, 16.682], [0.0, 1.836, 18.578], [1.586, 0.921, 19.252], [1.555, 0.941, 16.067], [0.0, 1.838, 21.849], [0.0, 1.838, 23.802], [1.588, 0.921, 24.449], [1.59, 0.919, 21.21], [-1.598, 4.589, 16.669], [-1.594, 4.592, 18.625], [0.0, 3.668, 19.25], [-0.0, 3.629, 16.073], [-1.589, 4.594, 21.85], [-1.588, 4.595, 23.81], [0.0, 3.672, 24.45], [0.0, 3.673, 21.208], [3.182, 1.841, 16.675], [3.182, 1.839, 18.629], [4.778, 0.921, 19.252], [4.809, 0.941, 16.067], [3.182, 1.835, 21.851], [3.182, 1.835, 23.811], [4.776, 0.921, 24.449], [4.774, 0.919, 21.21], [1.598, 4.589, 16.669], [1.594, 4.592, 18.625], [3.182, 3.674, 19.266], [3.182, 3.669, 15.998], [1.589, 4.594, 21.85], [1.588, 4.595, 23.81], [3.182, 3.675, 24.441], [3.182, 3.675, 21.222], [0.0, 1.837, 27.022], [0.0, 1.836, 28.921], [1.585, 0.926, 29.609], [1.555, 0.94, 26.41], [-1.589, 4.596, 27.026], [-1.59, 4.597, 28.982], [0.0, 3.666, 29.602], [-0.0, 3.634, 26.413], [3.182, 1.835, 27.022], [3.182, 1.834, 28.974], [4.779, 0.926, 29.609], [4.809, 0.94, 26.41], [1.589, 4.596, 27.026], [1.59, 4.597, 28.982], [3.182, 3.672, 29.607], [3.182, 3.676, 26.393]]}, "run_times": ["r²SCAN+rVV10 relaxation of a strained layer in VASP, 2 runs (32 atoms): 1,335 to 2,095 s each on 16 vCPUs (Intel Xeon).", "r²SCAN and HSE06 levels of a strained layer in VASP, 2 runs (32 atoms): 1,889 to 3,605 s each on 16 vCPUs (AMD EPYC).", "r²SCAN levels of a strained layer, without and with spin–orbit coupling, in VASP, 2 runs (32 atoms): 864 to 968 s each on 16 vCPUs (Intel Xeon).", "r²SCAN relaxation of the superlattice in VASP, 2 runs (96 atoms): 794 to 1,003 s each on 60 vCPUs (Intel Xeon)."]}